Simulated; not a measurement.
{"formula": "Sr2Au4Ge3Si", "space_group": "P-4m2", "property": "surface energy and work function", "of": {"face": "(0 0 1)", "termination": "half a plane of Au, with Ge at 1.41 Å beneath it as cut"}, "method": {"name": "r²SCAN on a slab", "program": "dft", "known_error": "In our r²SCAN tests, work functions were 0.2 eV too low on average and up to 0.7 (37 faces of 16 crystals), and five elements' mean surface energies within 21% of measurement; compounds' are untested."}, "notes": ["The surface stress is rough: in our test on one face of a metal, it went from 0.8 to 1.9 N/m with the mesh and the thickness.", "The cut leaves half of one plane on each side, and a face that ends in a whole plane can have very different values.", "The cut breaks 20.0 Au–Ge (2.64 Å), 20.0 Sr–Au (3.45 Å) and 10.0 Au–Au (3.16 Å) bonds per nm², for the two new faces together.", "The slab is bare and stoichiometric. A learned potential (PET-OMat) chose its cut and starting positions, from which r²SCAN relaxed it. A reconstruction may have been missed, and no other thickness was tried.", "The values leave out spin–orbit coupling."], "structure": {"cell": {"a": 4.475, "c": 10.562}, "sites": [["Sr", "2g", 0, 0.5, 0.2484], ["Au", "1a", 0, 0, 0], ["Au", "1b", 0.5, 0.5, 0], ["Au", "2g", 0, 0.5, 0.623], ["Ge", "1c", 0.5, 0.5, 0.5], ["Ge", "2g", 0, 0.5, 0.8666], ["Si", "1d", 0, 0, 0.5]], "relaxed_in": "r²SCAN", "starting_structure": "a calculated one from the Alexandria database", "slab": {"atoms": 40, "thickness_A": 21.1, "surface_cell": {"a": 6.33, "b": 6.33, "gamma": 90.0}}}, "values": {"surface_energy_J_per_m2": 0.98, "work_function_eV": 4.6, "tensile_surface_stress_averaged_over_directions_N_per_m": 0.0, "outer_atoms_move_out_from_slab_middle_A": {"Au": -0.51}}, "ground_state": {"method": "r²SCAN", "program": "dft", "energy_above_hull_meV_per_atom": 37, "magnetic_order": "none"}, "notes_on_the_results": {"notes": ["Another cut of this face gives 1.1 J/m², as the mean of its two sides.", "Another cut of this face gives 1.08 J/m², as the mean of its two sides."]}, "run_times": {"this_property": ["The learned potential PET-OMat, first guess at the structure, which DFT may not use (10 atoms): 12 s on 4 vCPUs (AMD EPYC).", "The learned potential PET-OMat, screening and relaxations of candidate slabs, 3 runs (at most 112 atoms): from 38 s (1 face) to 5.2 min (13 faces) on 16 vCPUs (AMD EPYC), summing to 6.6 min.", "r²SCAN relaxation in a fixed cell, 5 runs (cell with vacuum): from 62 s (20 atoms, 81 k-points, 5 steps) to 3.2 min (40 atoms, 18 k-points, 6 steps) on 16 vCPUs (Intel Xeon), summing to 11 min.", "r²SCAN single point, 9 runs: from 22 s (10 atoms, 1,183 k-points) to 3.8 min (40 atoms, 81 k-points, cell with vacuum) on 16 vCPUs, summing to 16 min.", "Together these used 8.9 vCPU-hours.", "These runs were for 5 cuts of its faces together."]}}